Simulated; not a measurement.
{"formula": "Ag2O3", "space_group": "Fdd2", "property": "point defect", "of": {"defect": "interstitial Li"}, "method": {"name": "r²SCAN supercell at one k-point, searched from several starting structures in PBEsol, corrected for its size, and set against HSE06's band edges", "program": "VASP 6.6.1, with our DFT code for the band edges and the permittivity, and pydefect 0.10.1 for the correction"}, "notes": ["Charges from +1 to −1 were calculated, in a supercell of 80 atoms whose images lie 10.5 Å apart. There, at one mean-value k-point, away from Γ, VASP relaxed eight defect structures with PBEsol, and then, with r²SCAN, the best at each charge that the defect held. A relaxation stops, often at its first step in the second functional, once it is predicted to gain under 4 meV more in the first or 8 meV in the second, and that gain is counted. One that runs out of steps may have up to 50 meV left. The size correction (after Kumagai and Oba) uses a static permittivity of 9.2 to 15.6 by axis.", "Only its likeliest places were calculated, so a lower one may have been missed. Only the nearest neighbours are listed, so longer bonds may be left out.", "The remaining notes are on the crystal's structure and ground state.", "In our tests on oxides and fluorides of Cu or Ag that is beyond divalent, the gap in r²SCAN was typically 45 to 65% narrower than HSE06's, which may itself be too wide."], "caution": "Some of these results are doubtful; see the notes after them.", "values": {"host_band_gap_eV": 1.75, "stable_charges": [1, 0], "transition_levels": [{"charges": "+1/0", "above_valence_band_eV": 1.68, "below_conduction_band_eV": 0.07, "kind": "shallow donor"}], "formation_energy_with_fermi_level_at_valence_band_top_eV": {"+1": -0.74, "0": 0.94}, "formation_energy_with_fermi_level_in_mid_gap_eV": 0.14, "growth_for_these_energies": {"chemical_potentials_from_elements_at_0_K_eV": {"Li": -3.29}, "in_equilibrium_with": ["the phases into which the crystal would decompose, in its place", "solid AgO from the Materials Project", "solid LiAgO₂ from OQMD"]}}, "structure": {"cell": {"a": 10.495, "b": 12.902, "c": 3.695}, "sites": [["Ag", "16b", 0.1175, 0.2035, 0], ["O", "8a", 0, 0, 0.0864], ["O", "16b", 0.0173, 0.3323, 0.1199]], "relaxed_in": "r²SCAN", "starting_structure": "a measured one from the Crystallography Open Database"}, "ground_state": {"method": "r²SCAN", "program": "our DFT code", "energy_above_hull_meV_per_atom": 86, "magnetic_order": "none"}, "notes_on_the_results": {"notes": ["Aligned by the mean electrostatic potential, HSE06's valence-band top lies 0.86 eV below r²SCAN's, and its conduction-band bottom 0.21 eV above r²SCAN's, whose gap is 0.68 eV with the supercell's settings. Unless it is said below, a deep level stays put while those edges move, so its depth changes by that edge's shift.", "The level (+1/0) is shallow: no deeper state of its electron was found by a search that began in PBEsol, and a hydrogen-like model with a calculated band mass of 0.88 free-electron masses binds it by roughly 0.075 eV.", "At a charge of +1, it has 4 O at 1.93 to 2.20 Å and 1 Ag at 2.35 Å.", "By these energies the crystal can't form from O₂ at 1000 K and 1 bar (−1.10 eV for O), so, of the growths that its competing phases allow, the one that needs the least of that gas is taken, whether or not it is the best. These energies put the crystal 80 meV per atom above its competing phases of other formulas, so it is taken as level with them, which narrows the chemical potentials' range or fixes them. From its element at 0 K, whatever else that would form, it costs 3.28 eV less.", "With the Fermi level less than 0.74 eV above the valence-band top its energy is below zero, so it would form until it had pushed the Fermi level back. No growth is in equilibrium with so unstable a crystal. Its own atoms' chemical potentials are on average 0.08 eV higher than those that are used, and one element's may be many times that, which would shift the formation energies, but not the levels."], "on_the_method": {"known_error": "This sort of defect wasn't checked systematically, but donors' levels deeper than 0.1 eV were 0.4 eV from measured ones on average, and anion vacancies' 0.6 eV; formation energies were 0.5 eV off for Schottky and Frenkel pairs, nearly all in halides, and a like calculation of neutral oxygen vacancies was 0.8 eV off."}}, "run_times": {"this_property": ["Our DFT code, r²SCAN single point (10 atoms, 81 k-points): 11 s on 4 vCPUs (AMD EPYC).", "Our DFT code, HSE06 single point with band energies (10 atoms, 192 k-points, bands at 5 k-points): 1.9 min on 16 vCPUs (AMD EPYC).", "Our DFT code, r²SCAN single point with band energies (10 atoms, 192 k-points, bands at 4 k-points): 13 s on 4 vCPUs (AMD EPYC).", "Our DFT code, r²SCAN DFPT Γ-point phonons, permittivity and Born charges with their ground state (10 atoms, 192 k-points, further k-points of its own for the field's response): 2.8 min on 4 vCPUs (Intel Xeon Platinum 8488C).", "pydefect, finite-size charge corrections, 8 runs: 2 to 3 s each on 4 vCPUs (Intel Xeon), summing to 17 s.", "Its runs, timed or not, include those on the perfect crystal, and any on an element, but not those behind its hull of competing phases."]}}